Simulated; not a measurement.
{"formula": "C8H16Au2N8Zn", "space_group": "C2/m", "property": "Seebeck coefficient against doping and temperature", "of": {"carriers": "electrons"}, "method": {"name": "Boltzmann equation at a constant relaxation time, on HSE06's bands with spin–orbit coupling, as our own script fitted them to its levels and r²SCAN's", "program": "The DFT code and BoltzTraP2 26.3.1", "known_error": "In our only tests with gaps over 1 eV in r²SCAN, on three oxides and TiCoSb, whose gaps reach 2.2 eV, it fell short of all 14 measured coefficients, typically by a third."}, "notes": ["BoltzTraP2 interpolated the bands from 378 k-points that symmetry leaves distinct, and misses further points near the edges by about 1 meV.", "Each mass is that of one parabolic band with as many electrons and the same conductivity or Seebeck coefficient.", "While one sign of carrier conducts, the coefficient depends on how the relaxation time changes with energy, and not on its length. The second set of values has scattering in proportion to the density of states, which in doped crystals missed measurements by more, nearly always falling short, and sometimes had the wrong sign.", "The highest power factor is sought among the dopings of 10¹⁷ to 10²¹ per cm³ that give the coefficient the carriers' own sign, and leave the Fermi level within 0.5 eV of the gap.", "Doping only moves the Fermi level in the static crystal's bands, which is crude at 10²¹ per cm³. Phonon drag and polarons are left out, and whether the crystal can be so doped or so heated isn't calculated.", "The remaining notes are on the crystal's structure and ground state.", "The gap in r²SCAN+rVV10 is typically 20 to 30% too narrow, by our tests.", "With spin–orbit coupling a gap in r²SCAN+rVV10 is usually too narrow, so it needn't be nearer the real one than the gap without."], "caution": "Some of these results are doubtful; see the notes after them.", "structure": {"cell": {"a": 10.383, "b": 13.021, "c": 6.194, "beta": 121.41}, "sites": [["Zn", "2a", 0, 0, 0], ["Au", "2b", 0, 0.5, 0], ["Au", "2d", 0, 0.5, 0.5], ["C", "4h", 0, 0.3479, 0.5], ["C", "4i", 0.2842, 0, 0.8949], ["C", "8j", 0.0847, 0.2156, 0.0929], ["N", "4h", 0, 0.2587, 0.5], ["N", "4i", 0.1615, 0, 0.8541], ["N", "8j", 0.1234, 0.1226, 0.2502], ["H", "8j", 0.0913, 0.1328, 0.3788], ["H", "8j", 0.119, 0.2859, 0.206], ["H", "8j", 0.1433, 0.2122, -0.0107], ["H", "8j", 0.2368, 0.1114, 0.3484]], "relaxed_in": "r²SCAN+rVV10", "starting_structure": "a measured one from the Crystallography Open Database"}, "values": {"net_doping_per_cm3": [1e+18, 1e+19, 1e+20, 1e+21], "seebeck_coefficient_microvolt_per_K": {"300 K": [-555, -358, -174, -16], "600 K": [-626, -428, -231, -34], "900 K": [-655, -456, -257, -49]}, "seebeck_coefficient_with_scattering_by_density_of_states_microvolt_per_K": {"300 K": [-496, -302, -141, -31], "600 K": [-616, -420, -234, -56], "900 K": [-668, -470, -275, -72]}, "seebeck_coefficient_by_axis_microvolt_per_K": {"best conducting": {"300 K": [-558, -361, -176, -16], "600 K": [-629, -431, -233, -34], "900 K": [-657, -458, -259, -50]}, "second": {"300 K": [-503, -306, -116, 15], "600 K": [-559, -360, -161, 22], "900 K": [-585, -386, -185, 13]}, "third": {"300 K": [-535, -338, -146, 15], "600 K": [-582, -383, -182, 18], "900 K": [-601, -403, -201, 7]}}, "conductivity_over_relaxation_time_1e18_per_ohm_m_s": {"300 K": [0.064, 0.64, 6.3, 52], "600 K": [0.06, 0.6, 6.0, 51], "900 K": [0.058, 0.58, 5.7, 49]}, "conductivity_over_relaxation_time_by_axis_1e18_per_ohm_m_s": {"best conducting": {"300 K": [0.18, 1.8, 18, 150], "600 K": [0.17, 1.7, 17, 150], "900 K": [0.17, 1.7, 17, 150]}, "second": {"300 K": [0.0086, 0.084, 0.66, 0.84], "600 K": [0.005, 0.049, 0.42, 0.86], "900 K": [0.0034, 0.034, 0.3, 0.85]}, "third": {"300 K": [0.0028, 0.027, 0.25, 0.47], "600 K": [0.002, 0.02, 0.18, 0.49], "900 K": [0.0015, 0.015, 0.14, 0.48]}}, "fermi_level_above_the_conduction_band_bottom_eV": {"300 K": [-0.1, -0.04, 0.04, 0.27], "600 K": [-0.26, -0.14, 0.0, 0.28], "900 K": [-0.43, -0.25, -0.06, 0.28]}, "conductivity_mass_in_electron_masses": {"300 K": [0.44, 0.44, 0.45, 0.54], "600 K": [0.47, 0.47, 0.47, 0.55], "900 K": [0.49, 0.49, 0.49, 0.57]}, "seebeck_mass_in_electron_masses": {"300 K": [1.6, 1.6, 1.6, 0.52], "600 K": [1.4, 1.4, 1.3, 0.56], "900 K": [1.2, 1.2, 1.1, 0.55]}, "highest_power_factor_over_relaxation_time_1e10_W_per_m_K2_s": {"300 K": 19, "600 K": 35, "900 K": 44}, "doping_at_that_power_factor_per_cm3": {"300 K": 1e+20, "600 K": 2e+20, "900 K": 2e+20}, "seebeck_coefficient_at_that_power_factor_microvolt_per_K": {"300 K": -148, "600 K": -176, "900 K": -183}, "gap_of_these_bands_eV": 2.54}, "ground_state": {"method": "r²SCAN+rVV10", "program": "dft", "energy_above_hull_meV_per_atom": 156, "magnetic_order": "none"}, "notes_on_the_results": {"notes": ["The bands are r²SCAN's, corrected by a fit to HSE06's own levels at 36 k-points. Near the edges the fit misses a point that is left out of it by about 1 meV, on average.", "The bands have a gap of 2.54 eV, against a gap of 1.95 eV in r²SCAN with spin–orbit coupling.", "Within 0.3 eV of their bottom, the conduction bands have minima at Γ (one valley).", "The values without an axis are for grains of all orientations side by side. In so low a symmetry the axes are the conductivity's principal ones, which are found anew at each doping and temperature. It can conduct under 5% as well along the second and along the third as it does at best, so the coefficient there is of little use.", "The remaining notes are on the crystal's structure and ground state.", "Its volume ends 7% smaller than in the measured structure from which it began. The calculation leaves out thermal and zero-point expansion."]}, "run_times": {"this_property": ["r²SCAN single point (35 atoms, 24 k-points): 12 s on 4 vCPUs (AMD EPYC).", "r²SCAN single point (35 atoms, 120 k-points): 12 s on 16 vCPUs (AMD EPYC).", "r²SCAN single point with band energies (35 atoms, 24 k-points, bands at 81 k-points): 7 s on 16 vCPUs (AMD EPYC).", "r²SCAN single point with band energies (35 atoms, 24 k-points, bands at 5 k-points): 14 s on 4 vCPUs (AMD EPYC).", "r²SCAN+SOC single point with band energies, 7 runs (35 atoms, 24 k-points): from 13 s (bands at 6 k-points) to 52 s (bands at 88 k-points) on 16 vCPUs (AMD EPYC), summing to 4.0 min.", "Gaussian-process model of a hybrid's correction to the bands, 3 runs: 1 s each on 4 vCPUs (Intel Xeon), summing to 3 s.", "HSE06+SOC single point with band energies, 2 runs (35 atoms, 12 k-points, light settings): 2.5 min (bands at 12 k-points) and 2.8 min (bands at 18 k-points) on 16 vCPUs (AMD EPYC).", "BoltzTraP2, band interpolation and Boltzmann transport (35 atoms, 3 bands, 378 irreducible k-points): 3 s on 4 vCPUs (Intel Xeon).", "BoltzTraP2, band interpolation and search for valleys (35 atoms, 3 bands, 378 irreducible k-points): 2 s on 4 vCPUs (Intel Xeon).", "Together these used 2.6 vCPU-hours."]}}